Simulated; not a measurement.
{"formula": "Mg2Ag2Bi", "space_group": "P4/mbm", "property": "optical response and colour of a metal", "method": {"name": "r²SCAN", "program": "dft", "known_error": "In our tests on 21 metals, its reflectance near 633 nm missed the measured one by 4 percentage points in the median, but by 19 to 28 in copper, TiN and AuAl₂, and in an earlier test by 38 in VN."}, "notes": ["The spectrum is that of independent particles, without local fields or spin–orbit coupling. The free electrons' damping isn't calculated, but taken as 0.1 eV. The transitions between bands are smeared by 0.1 eV, and their lifetimes, which would smooth peaks and dips, are left out.", "A reflectance is a flat surface's at normal incidence, and the colour is that of its mirror reflection in daylight. They and ε are means over polarisations. The film is free-standing and has that mean ε, and the sunlight is AM1.5G. The sphere is far smaller than the wavelength, and a value for a range is a mean over photon energy.", "r²SCAN puts the filled d bands of Ag too high, so any transitions from them begin too low, in a true metal by some tenths of an eV.", "The lowest plasmon is taken as the first energy at which ε₁ rises through zero with an ε₂ under 2, or under 5 if that zero is sharp. The strongest peak of energy loss can lie far higher. Over 8 eV ε₁ often grazes zero, so the plasmon can be many eV wide, and another zero could have counted. Its energy hasn't been tested against measurement."], "structure": {"cell": {"a": 8.031, "c": 3.279}, "sites": [["Mg", "4g", 0.1654, 0.6654, 0], ["Ag", "4h", 0.3742, 0.8742, 0.5], ["Bi", "2b", 0, 0, 0.5]], "relaxed_in": "r²SCAN", "starting_structure": "a calculated one from the Alexandria database"}, "values": {"unscreened_plasma_energy_of_free_electrons_eV": 6.92, "least_unscreened_plasma_energy_over_polarisations_eV": 6.54, "polarisation_of_plasmon_and_onset": "along c", "lowest_plasmon_eV": 10.74, "interband_onset_eV": null, "reflectance_percent": {"450 nm": 75, "550 nm": 79, "633 nm": 77, "650 nm": 76}, "permittivity_at_633_nm": {"ε1": -21, "ε2": 24}, "interband_ε2": {"0.5 eV": 67, "0.75 eV": 45, "1 eV": 35, "1.25 eV": 38, "1.5 eV": 30, "2 eV": 22, "3 eV": 7.9, "5 eV": 2.8}, "plasmonic_quality_−ε1/ε2_at_633_nm": 0.88, "colour_CIELAB": {"L*": 91, "a*": -2, "b*": 2, "C*": 2}, "sunlight_absorbed_by_an_opaque_piece_percent": 22, "daylight_through_a_10_nm_film_percent": 18, "width_of_hyperbolic_range_eV": 0.0, "absorption_of_a_small_sphere_in_water_um2_per_um3": {"400 to 700 nm": 11, "700 to 1350 nm": 2.8}, "mean_interband_ε2_from_800_to_2500_nm": 41}, "ground_state": {"method": "r²SCAN", "program": "dft", "energy_above_hull_meV_per_atom": 131, "magnetic_order": "none"}, "notes_on_the_results": {"notes": ["The free electrons' plasma energy is 6.92 eV (6.5 across c and 7.6 along c). The plasmon is given for light polarised along c, where the crystal conducts best. With the transitions between bands, the lowest plasmon lies at 10.74 eV, where that polarisation's ε₁ rises through zero and ε₂, with the free electrons' part, is 0.95.", "For light polarised along c, the ε₂ of the transitions between bands is already over 1 at 0.3 eV, the lowest energy that is looked at, so no onset is given. A clear window, in which it stays under 1 just above the plasmon, is looked for only where the plasmon lies under 5 eV.", "At 633 nm, depending on the polarisation, it reflects 74% across c and 83% along c, a contrast of 9 points.", "The absorption of a small sphere of it in water has no strong, clear peak between 0.5 and 5 eV, but rises to 183 μm² per μm³ by 5 eV. The sphere's plasmon needs ε₁ near −3.5 and a small ε₂."]}, "run_times": {"this_property": ["r²SCAN single point with independent-particle optics (10 atoms, 288 k-points, 144-point k-mesh for the optics, 137 bands, k·p interpolation between the k-points): 84 s on 4 vCPUs (AMD EPYC)."]}}